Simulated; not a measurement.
{"formula": "La6GeS4", "space_group": "Cmcm", "property": "relaxed structure and formation energy", "method": {"name": "r²SCAN+rVV10", "program": "dft", "known_error": "On compounds with a large volume per atom in our tests, it missed measured formation enthalpies by 0.06 eV per atom and volumes by 1.7% on average. Its competing phases and elements may have used any of our builds. Put on one zero, their energies agreed within 0.13 meV per atom in nine of ten, but about one magnetic run in fifty ended in another state."}, "notes": ["A learned potential took the relaxation's first steps, and DFT finished it. No distortion of lower symmetry was looked for, except any that an order of spins or orbitals brings, so the crystal may be unstable against one.", "The hull is built from a list of measured and predicted phases of these elements, in the same method. Most of those were relaxed by a learned potential and then loosely by DFT, which in a few left the potential's cell as it was.", "The states at the Fermi level are averaged over about 0.1 eV.", "A label such as La1 counts that element's sites, in the structure's order.", "The formation energy is relative to double hcp La, diamond Ge and orthorhombic S₈.", "Our list of phases has no other structure of this formula, so none was compared.", "r²SCAN+rVV10 can give a metal moments that are too large, or that the real one lacks, and can choose the wrong order."], "caution": "Some of these results are doubtful; see the notes after them.", "values": {"formation_energy_eV_per_atom": -1.969, "energy_above_hull_meV_per_atom": 36, "cohesive_energy_eV_per_atom": 5.76, "band_gap_eV": 0.0, "states_at_fermi_level_per_eV_per_atom": 0.66, "unenhanced_sommerfeld_coefficient_mJ_per_K2_per_mol_of_atoms": 1.55, "density_g_per_cm3": 5.71, "volume_Å3_per_atom": 27.35, "magnetic_order": "ferromagnetic", "kind_of_order_is_decided_in_this_method": false, "net_moment_μB_per_formula_unit": 1.03, "dimensions_of_bonding": 3, "is_polar": false, "nearest_neighbours_Å": {"La–S": 2.86, "La–Ge": 3.05}, "neighbours": {"La1": "6 S (2 at 2.91 and 4 at 2.94 Å) [LaS₆ octahedron]", "La2": "2 S at 2.87 Å and 2 Ge at 3.05 Å [LaS₂Ge₂, with angles of 87, 107 and 133°]", "La3": "5 S (1 at 2.89, 2 at 2.93 and 2 at 2.94 Å) and 1 Ge at 3.80 Å [LaS₅ square pyramid]", "La4": "3 S (1 at 2.86 and 2 at 2.95 Å), 2 Ge at 3.18 Å and 1 La at 3.61 Å", "Ge": "8 La (2 at 3.05, 4 at 3.18 and 2 at 3.80 Å)", "S1 and S2": "6 La at 2.86 to 2.95 Å"}, "lowest_mixture_of_other_formulas": [{"formula": "La4GeS3", "space_group": "I4/mmm", "share_of_atoms": 0.727, "formation_energy_eV_per_atom": -2.141, "structure_is_by_analogy": true}, {"formula": "LaS", "space_group": "Fm-3m", "share_of_atoms": 0.182, "formation_energy_eV_per_atom": -2.466, "structure_is_from": "the Materials Project"}, {"formula": "La", "share_of_atoms": 0.091}], "energy_above_that_mixture_meV_per_atom": 36}, "structure": {"cell": {"a": 4.205, "b": 13.616, "c": 21.016}, "sites": [["La", "4a", 0, 0, 0], ["La", "4c", 0, 0.1757, 0.25], ["La", "8f", 0, 0.272, 0.5837], ["La", "8f", 0, 0.4524, 0.1641], ["Ge", "4c", 0, 0.8378, 0.25], ["S", "8f", 0, 0.092, 0.1248], ["S", "8f", 0, 0.3629, 0.0408]], "relaxed_in": "r²SCAN+rVV10", "before_relaxation": {"source": "a calculated one from the Alexandria database", "space_group": "Cmcm", "cell": {"a": 4.208, "b": 13.648, "c": 21.11}, "sites": [["La", "4a", 0, 0, 0], ["La", "4c", 0, 0.1752, 0.25], ["La", "8f", 0, 0.2724, 0.5835], ["La", "8f", 0, 0.4523, 0.1631], ["Ge", "4c", 0, 0.8388, 0.25], ["S", "8f", 0, 0.0921, 0.125], ["S", "8f", 0, 0.3628, 0.0406]]}}, "notes_on_the_results": {"notes": ["Through its 2 to 6 S, each La shares edges with 0 to 12 La, and corners with 6 to 10 La (La–S–La 89 to 180°). That count leaves out Ge.", "The relaxed crystal is itself among the listed phases, one from Alexandria.", "The magnetic order is undecided, since a rougher run with opposed spins, which are slight within the atomic spheres, ended near or below parallel spins and wasn't followed up."]}, "run_times": {"relaxation_and_ground_state": ["The learned potential PET-MAD, first guess at the structure, which DFT may not use (22 atoms): 15 s on 4 vCPUs (AMD EPYC).", "r²SCAN+rVV10 single point, 14 runs: from 16 s (22 atoms, 54 k-points, light settings) to 2.4 min (44 atoms, 48 k-points, spin-polarised, light settings) on 16 vCPUs (AMD EPYC), summing to 9.2 min.", "r²SCAN+rVV10 relaxation, 2 runs (22 atoms, 96 k-points, 5 steps): 46 s and 81 s (spin-polarised) on 16 vCPUs (AMD EPYC).", "r²SCAN+rVV10 single point with band energies (22 atoms, 160 k-points, bands at 90 k-points, spin-polarised): 2.1 min on 16 vCPUs (AMD EPYC).", "Together these used 3.6 vCPU-hours."]}}